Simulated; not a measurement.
{"formula": "CaYRu4", "space_group": "F-43m", "property": "magnetocrystalline anisotropy and orbital moments", "method": {"name": "r²SCAN with spin–orbit coupling, by second variation with a local stand-in for r²SCAN's exchange–correlation kernel in the spins' response", "program": "dft", "known_error": "We haven't tested its orbital moments against measurements."}, "notes": ["Orbital moments are means over a site's atoms, within atomic spheres, in second variation, and positive where parallel to the atom's spin.", "The finest k-mesh has 343 points, with 70 empty bands and a smearing of 0.1 eV.", "The remaining notes are on the crystal's structure and ground state.", "r²SCAN can give a metal moments that are too large, or that the real one lacks, and can choose the wrong order."], "caution": "The crystal's structure or ground state is in some doubt; see the notes after the results.", "values": {"anisotropy_constant_MJ_per_m3": null, "spin_magnetisation_T": 0.35, "orbital_moments_μB": {"spins along a": {"Y": -0.003, "Ru": 0.049}}}, "structure": {"cell": {"a": 7.54}, "sites": [["Ca", "4a", 0, 0, 0], ["Y", "4c", 0.25, 0.25, 0.25], ["Ru", "16e", 0.625, 0.625, 0.625]], "relaxed_in": "r²SCAN", "starting_structure": "a calculated one from the Alexandria database"}, "ground_state": {"method": "r²SCAN", "program": "dft", "energy_above_hull_meV_per_atom": 59, "magnetic_order": "ferromagnetic"}, "notes_on_the_results": {"notes": ["Spin–orbit coupling is added to the collinear state by second variation. In r²SCAN the spin moments within atomic spheres are Ca −0.08, Y −0.16, Ru 0.90 μB.", "The crystal and its order are cubic, so to second order in the coupling no direction is favoured. The fourth-order constant that is left isn't calculated. In a metal it is usually some hundredths of a MJ/m³, but can be much more where an atom has a large orbital moment.", "The remaining notes are on the crystal's structure and ground state.", "The ground state leaves out spin–orbit coupling, which is strong on Ru, and can change or remove the moments, and with them the order and any gap."]}, "run_times": {"this_property": ["r²SCAN single point with force-theorem magnetic anisotropy (6 atoms, 7×7×7 k-mesh, spin-polarised): 36 s on 4 vCPUs (AMD EPYC)."]}}